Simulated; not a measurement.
{"formula": "Zr6ZnGa5", "space_group": "Immm", "property": "relaxed structure and formation energy", "method": {"name": "r²SCAN", "program": "dft", "known_error": "On alloys and other crystals with few anions or none in our tests, it missed measured formation enthalpies by 0.05 eV per atom and volumes by 1.5% on average. Its competing phases and elements may have used any of our builds. Put on one zero, their energies agreed within 0.13 meV per atom in nine of ten, but about one magnetic run in fifty ended in another state."}, "notes": ["A learned potential took the relaxation's first steps, and DFT finished it. No distortion of lower symmetry was looked for, except any that an order of spins or orbitals brings, so the crystal may be unstable against one.", "The hull is built from a list of measured and predicted phases of these elements, in the same method. Most of those were relaxed by a learned potential and then loosely by DFT, which in a few left the potential's cell as it was.", "In our tests the cohesive energies of 22 transition metals missed by 0.4 eV per atom on average, and a compound carries its elements' errors in proportion.", "The states at the Fermi level are averaged over about 0.1 eV.", "A label such as Zr1 counts that element's sites, in the structure's order.", "The formation energy is relative to ω-Zr (lower in r²SCAN than its usual form), hcp Zn and α-Ga.", "Our list of phases has no other structure of this formula, so none was compared."], "values": {"formation_energy_eV_per_atom": -0.534, "energy_above_hull_meV_per_atom": 125, "cohesive_energy_eV_per_atom": 4.68, "band_gap_eV": 0.0, "states_at_fermi_level_per_eV_per_atom": 0.65, "unenhanced_sommerfeld_coefficient_mJ_per_K2_per_mol_of_atoms": 1.53, "density_g_per_cm3": 7.16, "volume_Å3_per_atom": 18.59, "magnetic_order": "none", "dimensions_of_bonding": 3, "is_polar": false, "nearest_neighbours_Å": {"Zr–Ga": 2.91, "Zr–Zn": 2.95}, "neighbours": {"Zr1": "6 Ga (2 at 2.91, 2 at 2.93 and 2 at 2.94 Å), 2 Zn at 2.95 Å and 4 Zr at 3.05 Å [cuboctahedron]", "Zr2": "7 Ga at 2.93 to 2.97 Å, 1 Zn at 2.95 Å and 4 Zr (2 at 3.04 and 2 at 3.05 Å) [cuboctahedron]", "Zn": "8 Zr at 2.95 Å and 4 Ga at 3.01 Å [cuboctahedron]", "Ga1": "8 Zr (4 at 2.93 and 4 at 2.94 Å) and 4 Ga at 3.06 Å [cuboctahedron]", "Ga2": "8 Zr (2 at 2.91, 4 at 2.95 and 2 at 2.97 Å), 2 Zn at 3.01 Å and 2 Ga at 3.07 Å [cuboctahedron]", "Ga3": "8 Zr (2 at 2.93 and 6 at 2.94 Å) and 4 Ga (2 at 3.06 and 2 at 3.07 Å) [cuboctahedron]"}, "lowest_mixture_of_other_formulas": [{"formula": "ZrGa", "space_group": "I4_1/amd", "share_of_atoms": 0.667, "formation_energy_eV_per_atom": -0.724, "structure_is_from": "the Materials Project"}, {"formula": "Zr3Ga2", "space_group": "P4/mbm", "share_of_atoms": 0.208, "formation_energy_eV_per_atom": -0.619, "structure_is_from": "the Materials Project"}, {"formula": "ZrZn2", "space_group": "Fd-3m", "share_of_atoms": 0.125, "formation_energy_eV_per_atom": -0.374, "structure_is_from": "the Materials Project"}], "energy_above_that_mixture_meV_per_atom": 125}, "structure": {"cell": {"a": 4.309, "b": 8.017, "c": 12.916}, "sites": [["Zr", "4g", 0, 0.2522, 0], ["Zr", "8l", 0, 0.249, 0.333], ["Zn", "2b", 0, 0.5, 0.5], ["Ga", "2c", 0.5, 0.5, 0], ["Ga", "4i", 0, 0, 0.1624], ["Ga", "4j", 0.5, 0, 0.332]], "relaxed_in": "r²SCAN", "before_relaxation": {"source": "a calculated one from the Alexandria database", "space_group": "Immm", "cell": {"a": 4.345, "b": 8.022, "c": 13.012}, "sites": [["Zr", "4g", 0, 0.252, 0], ["Zr", "8l", 0, 0.249, 0.333], ["Zn", "2b", 0, 0.5, 0.5], ["Ga", "2c", 0.5, 0.5, 0], ["Ga", "4i", 0, 0, 0.1627], ["Ga", "4j", 0.5, 0, 0.3322]]}}, "notes_on_the_results": {"notes": ["No lower state came from starting with parallel or opposed spins."]}, "run_times": {"relaxation_and_ground_state": ["The learned potential PET-MAD, first guess at the structure, which DFT may not use (12 atoms): 12 s on 4 vCPUs (AMD EPYC).", "r²SCAN single point, 9 runs (12 atoms): from 10 s (144 k-points, light settings) to 42 s (144 k-points, spin-polarised, light settings) on 4 vCPUs, summing to 4.3 min.", "r²SCAN single point, 2 runs (24 atoms, 72 k-points, spin-polarised, light settings): 12 s each on 16 vCPUs (AMD EPYC).", "r²SCAN relaxation, 2 runs (12 atoms): 16 s (384 k-points, 4 steps) and 21 s (189 k-points, 5 steps) on 16 vCPUs.", "r²SCAN single point with band energies (12 atoms, 189 k-points, bands at 220 k-points): 17 s on 16 vCPUs (AMD EPYC).", "Together these used 39 vCPU-minutes."]}}